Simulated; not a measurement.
{"formula": "VO2", "space_group": "I4/m", "property": "surface energy and band edges", "of": {"face": "(1 3 0)", "termination": "O, with O at 0.46 Å, O at 0.68 Å and 2 V at 1.03 Å beneath it as cut"}, "method": {"name": "r²SCAN+U (U = 1 eV on V) on a slab", "program": "dft"}, "notes": ["The cut breaks 12.9 V–O (1.95 to 2.05 Å) bonds per nm², for the two new faces together.", "In the slab's middle, the orbitals that have a U started from the crystal's own filling. Near its faces they went on from a thinner slab's, which had started from that too. The free atoms were slightly shaken. The outer ions' other fillings weren't searched, and one may lie lower.", "The slab is bare and stoichiometric. A learned potential (PET-OMat) chose its cut and starting positions, from which r²SCAN+U relaxed it, with its middle held.", "The remaining notes are on the crystal's structure and ground state.", "r²SCAN+U can choose the wrong magnetic order, or give one to a crystal that really has none.", "A U can give moments to a compound with one d electron that really has none, as it does the metal SrVO₃, and VO₂, whose ions really pair."], "caution": "Some of these results are doubtful; see the notes after them.", "structure": {"cell": {"a": 9.791, "c": 3.011}, "sites": [["V", "8h", 0.1509, 0.3306, 0], ["O", "8h", 0.1591, 0.7923, 0], ["O", "8h", 0.1665, 0.5294, 0]], "relaxed_in": "r²SCAN+U (U = 1 eV on V)", "starting_structure": "a calculated one from the Alexandria database", "slab": {"atoms": 72, "thickness_A": 18.6, "surface_cell": {"a": 3.01, "b": 15.55, "gamma": 84.4}}}, "values": {"surface_energy_J_per_m2": null, "ionisation_energy_eV": null, "electron_affinity_eV": null}, "ground_state": {"method": "r²SCAN+U", "program": "dft", "energy_above_hull_meV_per_atom": 60, "magnetic_order": "ferromagnetic"}, "notes_on_the_results": {"notes": ["The slab, or the cell that it's set against, may not have kept the crystal's state of spins and orbitals, since the slab has under a quarter of that cell's gap. So its figures are unreliable, and none is given as a value.", "The remaining notes are on the crystal's structure and ground state.", "The crystal lies 60 meV per atom above another structure of this formula, one from our own calculations in space group P2_1/c.", "Another structure of this formula, a measured one (COD 3000344) in space group P2_1/c, lies 51 meV per atom below the crystal.", "The gap depends on the magnetic order: on the k-points of the final runs in r²SCAN+U, an order with opposed spins at +7.9 meV per V has a gap about 0.4 eV wider than the given order's."], "on_the_method": {"known_error": "None applies, since it gives no value."}}, "run_times": {"this_property": ["The learned potential PET-OMat, first guess at the structure, which DFT may not use (12 atoms): 9 s on 4 vCPUs (Intel Xeon).", "The learned potential PET-OMat, screening and relaxations of candidate slabs, 3 runs (at most 96 atoms): from 63 s (1 face) to 5.4 min (13 faces) on 16 vCPUs, summing to 9.2 min.", "r²SCAN+U relaxation in a fixed cell, 9 runs (spin-polarised): from 43 s (12 atoms, 210 k-points, 5 steps) to 9.2 min (72 atoms, 36 k-points, cell with vacuum, 6 steps) on 16 vCPUs (Intel Xeon), summing to 39 min.", "r²SCAN+U single point, 3 runs (12 atoms, spin-polarised): from 31 s (210 k-points) to 65 s (200 k-points) on 4 vCPUs (Intel Xeon), summing to 2.5 min.", "r²SCAN+U single point, 7 runs (spin-polarised): from 30 s (24 atoms, 18 k-points, cell with vacuum) to 12 min (72 atoms, 72 k-points, cell with vacuum) on 16 vCPUs, summing to 19 min.", "r²SCAN+U single point with band energies (36 atoms, 40 k-points, bands at 38 k-points, spin-polarised, cell with vacuum): 3.1 min on 16 vCPUs (Intel Xeon).", "r²SCAN+U single point with band energies, 2 runs (12 atoms, bands at 1 k-point, spin-polarised): 8 s (81 k-points) and 20 s (135 k-points) on 4 vCPUs (Intel Xeon).", "HSE06 single point with band energies (12 atoms, 81 k-points, bands at 3 k-points, spin-polarised): 55 s on 16 vCPUs (Intel Xeon).", "HSE06 single point (24 atoms, 18 k-points, spin-polarised, cell with vacuum): 17 min on 16 vCPUs (Intel Xeon).", "Together these used 24 vCPU-hours.", "These runs were for 3 cuts of its faces together."]}}